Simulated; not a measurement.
{"formula": "CsKGa2Br8", "space_group": "R-3", "property": "Bader charges", "method": {"name": "r²SCAN+rVV10, with Bader's analysis of the density", "program": "our DFT code", "known_error": "In our tests on over 100 crystals, our DFT code's and VASP's mean charges of an element differed by 0.01 e in the median, and by about 0.3 e at most, in perchlorates, where our DFT code's match a calculation with all the electrons."}, "notes": ["A Bader charge is not an oxidation state: in a salt it's usually smaller, and in an alloy it also counts how the atoms share the space.", "Our own script averages the atoms' charges, and gives any maximum of the density on a bond between two like atoms of a non-metal or metalloid to those atoms.", "The remaining notes are on the crystal's structure and ground state.", "The gap of a halide in r²SCAN+rVV10 is typically 25 to 35% too narrow, by our tests."], "structure": {"cell": {"a": 6.998, "c": 29.658}, "sites": [["Cs", "3a", 0, 0, 0], ["K", "3b", 0, 0, 0.5], ["Ga", "6c", 0, 0, 0.2562], ["Br", "6c", 0, 0, 0.3349], ["Br", "18f", -0.0048, 0.3809, 0.4368]], "relaxed_in": "r²SCAN+rVV10", "starting_structure": "a calculated one from the Alexandria database"}, "values": {"mean_charges_e": {"Cs": 0.87, "K": 0.86, "Ga": 1.41, "Br": -0.57}, "mean_basin_volumes_Å3": {"Cs": 39.3, "K": 22.6, "Ga": 12.7, "Br": 41.3}}, "ground_state": {"method": "r²SCAN+rVV10", "program": "our DFT code", "energy_above_hull_meV_per_atom": 6, "magnetic_order": "none"}, "run_times": {"this_property": ["Our DFT code, r²SCAN+rVV10 single point with Bader charges (12 atoms, 81 k-points): 25 s on 4 vCPUs (AMD EPYC)."]}}